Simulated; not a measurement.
{"layers_of": "CN", "formula": "CN", "series": "Only the coverage changes.", "face": "ε-TaN(10-11)", "about": "Part of a network of reactions for the thermal atomic layer deposition of TaN on itself. The slab was cut from the crystal at rev-vdW-DF2's lattice (a = 5.210, c = 2.913 Å), and is 9.2 Å thick, with its lowest 58% of atoms held and N outermost. In rev-vdW-DF2 it had the lowest surface energy of 12 endings with the film's own formula, of 4 low-index faces that aren't polar, each in its smallest cell. In rev-vdW-DF2's tests of this slab with Cl, CO and an adatom, a finer k-mesh than the energies' moved an energy of adsorption by up to 0.02 eV (0.7%), a wider cell (where the site was the same) by 0.006 eV (0.3%), and more held layers by 0.03 eV (1.1%), where the percentages are of those energies' mean size. Vibrations are taken on a rigid slab, so by the reduced mass the stretch of a bond to one of its N, other than H's, can be a quarter or more too low. The film is taken to be this form of the crystal, though it may grow in another, or be amorphous.", "method": "Plane-wave PAW DFT in our DFT code. rev-vdW-DF2 made the structures and vibrations, from starts that learned potentials proposed, and r²SCAN+rVV10, optB88-vdW and RPBE are single points on those structures. optB88-vdW is close kin to rev-vdW-DF2, so their agreement shows little. RPBE has no dispersion, so it binds large fragments too weakly, to the slab and to each other. A star marks what is adsorbed. Energies are electronic, with no zero-point energy unless they say so. PET-MAD ran with D3 dispersion. The slab is Ta48N48, with its lowest 56 atoms held, in a cell of 1.12 nm² by 25 Å, with a dipole correction. Its k-mesh is 2×2 shifted for structures and 3×3 shifted for energies, which are extrapolated from a Gaussian smearing of 0.2 eV. Each energy had a search for lower electronic states. rev-vdW-DF2's also tested for a magnet, and the other methods have spin only where it found one. Each layer is the lowest that was found with every copy whole and touching the slab, and with no atom of the slab over about 1.8 Å from its site. It has to repeat with the cell, so an order that doesn't fit is missed. Copies may not come within bonding distance, of about 1.25 single bonds, except by metal, Si or B atoms, or as bare P. Nothing here tests a layer against breaking up, or against a compound of the film.", "known_errors": ["Against 9 binding energies of H, O and small molecules on Ru, Rh and Ir, derived from measurements, the mean absolute error was 0.33 eV (29% of the mean size) in rev-vdW-DF2, 0.49 (43%) in r²SCAN+rVV10, 0.33 (29%) in optB88-vdW and 0.29 (25%) in RPBE. In rev-vdW-DF2, all of them were too strong. RPBE's error is mostly that of NH₃ and two alkanes, which it binds too weakly or not at all. In rev-vdW-DF2, 7 differences between them of over 0.2 eV (0.61 on average) were 25% off, and 100% had the right sign. So rev-vdW-DF2 missed our pass mark (0.2 eV and 25%, with differences under 50% off and 85% right in sign). Trends between faces are barely tested. No measured case had a halogen, a precursor or a large ligand, or was on Mo or a compound.", "Against the 7 densest layers seen in vacuum on Ru and Rh, the mean absolute error was 0.10 of a layer (17% of the mean size) in rev-vdW-DF2, 0.14 (23%) in r²SCAN+rVV10, 0.10 (17%) in optB88-vdW and 0.08 (14%) in RPBE. Ours end where one more molecule binds by under 30 kT, partly at assumed temperatures, and Cl's and Br's were 56% and 31% too dense in rev-vdW-DF2, though slow sticking may limit the measured ones. Against 2 measured falls of binding with coverage on Ru, the mean absolute error was 0.18 eV (41% of the mean size) in rev-vdW-DF2, 0.15 (34%) in r²SCAN+rVV10, 0.18 (40%) in optB88-vdW and 0.07 (16%) in RPBE. So rev-vdW-DF2 met our pass mark (20% in the layers, and 0.2 eV and 50% in the falls). No measured case was of a large ligand, or on Mo or a compound.", "For 42 random fragments and faces, a search twice as long from another seed differed by 0.010 eV a copy on average over 216 counts (4% of their mean change with coverage), and 0.24 at worst, where no atom of the slab had moved by over 0.8 Å. Where one had, it was 0.037 eV a copy on average over 69 counts (11% of their mean change with coverage), and 0.23 at worst.", "In 54 random cases with no spin in the narrower cells, VASP's r²SCAN+rVV10 gave the changes in a copy's mean energy with coverage within 0.011 eV of this program's on average (2.4% of their mean size), and 0.05 eV at worst."], "search": "At each count the learned potential PET-MAD began 48 to 112 relaxations, of ordered and random arrangements and of changes to the lowest. Another learned potential also ranked the lowest, with short anneals. DFT relaxed up to 5 of each count, and a lower one may exist.", "reaction": "CH4(g) + NH3(g) → CN* + 3.5 H2(g)", "how_to_read": "A further copy's energy is the mean for those added since the row before. Structures have z from the clean slab's highest atom. Only the last listed copy vibrates, with everything else still, and it needn't be a typical one.", "clean_face_in_rev-vdW-DF2": {"sides_Å": [[10.74, 0.0], [0.0, 10.42]], "repeats_of_its_smallest_cell": 4, "work_function_eV": 4.28, "highest_atoms_Å": "N 3.90 6.23 -2.36; N 9.27 8.84 -2.36; N 3.90 1.02 -2.36; N 9.27 3.63 -2.36; N 3.04 3.61 -1.82; N 8.41 6.21 -1.82; N 3.04 8.82 -1.82; N 8.41 1.00 -1.82; Ta 4.98 2.63 -1.22; Ta 10.35 5.23 -1.22; Ta 4.98 7.84 -1.22; Ta 10.35 0.02 -1.22; Ta 1.49 2.60 -0.89; Ta 6.86 5.21 -0.89; Ta 1.49 7.81 -0.89; Ta 6.86 0.00 -0.89; N 1.63 5.80 -0.83; N 7.01 8.41 -0.83; N 1.64 0.59 -0.83; N 7.01 3.20 -0.83; Ta 3.73 5.24 -0.56; Ta 9.10 7.85 -0.56; Ta 3.73 0.03 -0.56; Ta 9.10 2.64 -0.56; N 10.74 3.59 0.00; N 5.37 6.20 0.00; N 10.74 8.80 0.00; N 5.37 0.99 0.00"}, "layers": [{"copies": 1, "per_nm²": 0.9, "each_further_copy_eV": {"rev-vdW-DF2": 0.84, "r²SCAN+rVV10": 1.01, "optB88-vdW": 0.74, "RPBE": 1.5, "range": "0.76 eV, 74% of their mean size (0.27 eV without RPBE)", "signs": "agree"}, "in_rev-vdW-DF2": {"copies_by_their_bonds": {"C to 3 Ta; N to 2 Ta": 1}, "bonds_to_the_slab_Å": {"C–Ta": "2.12 to 2.50", "N–Ta": "2.13 to 2.17"}, "mean_bader_charge_e": -1.4, "work_function_eV": 4.51, "largest_move_of_a_slab_atom_Å": 0.16, "the_last_copy's_wavenumbers_cm-1": "305 331 421 465 521 1401", "structure_Å": "C 3.20 8.23 0.53; N 4.36 8.76 0.66"}}, {"copies": 2, "per_nm²": 1.8, "each_further_copy_eV": {"rev-vdW-DF2": 0.95, "r²SCAN+rVV10": 1.04, "optB88-vdW": 0.83, "RPBE": 1.56, "range": "0.73 eV, 67% of their mean size (0.21 eV without RPBE)", "signs": "agree"}, "mean_of_all_copies_eV": {"rev-vdW-DF2": 0.89, "r²SCAN+rVV10": 1.02, "optB88-vdW": 0.79, "RPBE": 1.53}, "in_rev-vdW-DF2": {"copies_by_their_bonds": {"C to 3 Ta; N to 2 Ta": 2}, "bonds_to_the_slab_Å": {"C–Ta": "2.13 to 2.57", "N–Ta": "2.19 to 2.32"}, "to_the_nearest_other_copy_Å": "4.66", "mean_bader_charge_e": -1.26, "work_function_eV": 4.75, "largest_move_of_a_slab_atom_Å": 0.17, "the_last_copy's_wavenumbers_cm-1": "263 314 365 467 514 1521", "structure_Å": "C 3.72 3.05 0.48; N 2.73 3.73 0.88; C 3.72 8.26 0.48; N 2.73 8.94 0.88"}}, {"copies": 4, "per_nm²": 3.6, "each_further_copy_eV": {"rev-vdW-DF2": 1.19, "r²SCAN+rVV10": 1.38, "optB88-vdW": 1.1, "RPBE": 2.02, "range": "0.92 eV, 65% of their mean size (0.28 eV without RPBE)", "signs": "agree"}, "mean_of_all_copies_eV": {"rev-vdW-DF2": 1.04, "r²SCAN+rVV10": 1.2, "optB88-vdW": 0.94, "RPBE": 1.78}, "in_rev-vdW-DF2": {"copies_by_their_bonds": {"C to 3 Ta; N to 3 Ta": 3, "C to 3 Ta; N to 2 Ta": 1}, "bonds_to_the_slab_Å": {"C–Ta": "2.10 to 2.58", "N–Ta": "2.15 to 2.47"}, "to_the_nearest_other_copy_Å": "3.85 to 3.96", "mean_bader_charge_e": -1.33, "work_function_eV": 5.14, "largest_move_of_a_slab_atom_Å": 0.18, "the_last_copy_is_bonded": "C to 3 Ta; N to 2 Ta", "the_last_copy's_wavenumbers_cm-1": "307 319 407 445 507 1482", "structure_Å": "C 8.88 5.98 0.61; N 8.63 4.75 0.50; C 8.86 0.74 0.61; N 8.62 -0.48 0.51; C 3.48 8.52 0.58; N 3.24 7.26 0.45; C 3.22 3.08 0.50; N 4.37 3.58 0.64"}}, {"copies": 5, "per_nm²": 4.5, "each_further_copy_eV": {"rev-vdW-DF2": 2.64, "r²SCAN+rVV10": 2.9, "optB88-vdW": 2.38, "RPBE": 2.84, "range": "0.52 eV, 19% of their mean size (0.52 eV without RPBE)", "signs": "agree"}, "mean_of_all_copies_eV": {"rev-vdW-DF2": 1.36, "r²SCAN+rVV10": 1.54, "optB88-vdW": 1.23, "RPBE": 1.99}, "in_rev-vdW-DF2": {"copies_by_their_bonds": {"C to 2 Ta; N to 1 Ta": 3, "C to 3 Ta; N to 2 Ta": 1, "C to 3 Ta; N to 3 Ta": 1}, "bonds_to_the_slab_Å": {"C–Ta": "2.11 to 2.54", "N–Ta": "2.17 to 2.50"}, "to_the_nearest_other_copy_Å": "2.81 to 3.34", "mean_bader_charge_e": -0.97, "work_function_eV": 5.73, "largest_move_of_a_slab_atom_Å": 0.25, "the_last_copy_is_bonded": "C to 3 Ta; N to 3 Ta", "the_last_copy's_wavenumbers_cm-1": "265 339 433 442 533 1425", "structure_Å": "C 9.51 0.75 0.68; N 8.91 1.49 1.41; C 2.32 6.81 1.09; N 2.86 5.90 1.63; C 3.46 2.19 0.59; N 3.86 3.35 0.74; C 4.37 8.68 0.70; N 3.82 9.40 1.48; C 8.85 5.93 0.61; N 8.59 4.69 0.49"}}, {"copies": 6, "per_nm²": 5.4, "each_further_copy_eV": {"rev-vdW-DF2": 2.56, "r²SCAN+rVV10": 2.81, "optB88-vdW": 2.4, "RPBE": 3.2, "range": "0.80 eV, 29% of their mean size (0.41 eV without RPBE)", "signs": "agree"}, "mean_of_all_copies_eV": {"rev-vdW-DF2": 1.56, "r²SCAN+rVV10": 1.75, "optB88-vdW": 1.42, "RPBE": 2.19}, "in_rev-vdW-DF2": {"copies_by_their_bonds": {"C to 2 Ta; N to 1 Ta": 4, "C to 3 Ta; N to 2 Ta": 1, "C to 3 Ta; N to 3 Ta": 1}, "bonds_to_the_slab_Å": {"C–Ta": "2.12 to 2.54", "N–Ta": "2.17 to 2.50"}, "to_the_nearest_other_copy_Å": "2.77 to 2.95", "mean_bader_charge_e": -0.89, "work_function_eV": 6.0, "largest_move_of_a_slab_atom_Å": 0.25, "the_last_copy_is_bonded": "C to 2 Ta; N to 1 Ta", "the_last_copy's_wavenumbers_cm-1": "171 261 284 337 394 1958", "structure_Å": "C 7.68 4.22 1.08; N 8.22 3.31 1.62; C 9.78 6.08 0.69; N 9.21 6.79 1.46; C 8.83 -0.41 0.60; N 9.20 0.75 0.74; C 3.50 3.29 0.60; N 3.23 2.07 0.48; C 4.42 8.67 0.70; N 3.87 9.41 1.45; C 2.36 6.85 1.05; N 2.87 5.97 1.67"}}, {"copies": 8, "per_nm²": 7.1, "each_further_copy_eV": {"rev-vdW-DF2": 3.14, "r²SCAN+rVV10": 3.46, "optB88-vdW": 3.04, "RPBE": 3.71, "range": "0.67 eV, 20% of their mean size (0.42 eV without RPBE)", "signs": "agree"}, "mean_of_all_copies_eV": {"rev-vdW-DF2": 1.95, "r²SCAN+rVV10": 2.18, "optB88-vdW": 1.83, "RPBE": 2.57}, "in_rev-vdW-DF2": {"copies_by_their_bonds": {"C to 2 Ta; N to 1 Ta": 4, "C to 1 N": 2, "C to 3 Ta; N to 2 Ta": 1, "C to 3 Ta; N to 3 Ta": 1}, "bonds_to_the_slab_Å": {"C–N": "1.34 to 1.35", "C–Ta": "2.07 to 2.52", "N–Ta": "2.10 to 2.50"}, "to_the_nearest_other_copy_Å": "2.71 to 3.20", "mean_bader_charge_e": -0.61, "work_function_eV": 6.8, "largest_move_of_a_slab_atom_Å": 0.3, "the_last_copy_is_bonded": "C to 2 Ta; N to 1 Ta", "the_last_copy's_wavenumbers_cm-1": "179 290 352 379 455 1906", "structure_Å": "C 2.64 1.17 1.15; N 1.81 1.95 1.48; C 0.40 4.29 1.28; N 0.58 4.90 2.26; C 3.39 7.42 0.62; N 3.72 8.60 0.74; C 4.43 3.49 0.69; N 3.86 4.21 1.45; C 7.75 9.52 1.05; N 8.25 8.63 1.66; C 8.80 5.96 0.60; N 8.60 4.71 0.45; C 0.44 8.93 1.40; N 0.88 9.11 2.47; C 9.82 0.92 0.65; N 9.26 1.66 1.40"}}, {"copies": 10, "per_nm²": 8.9, "each_further_copy_eV": {"rev-vdW-DF2": 3.26, "r²SCAN+rVV10": 3.62, "optB88-vdW": 3.17, "RPBE": 3.79, "range": "0.62 eV, 18% of their mean size (0.45 eV without RPBE)", "signs": "agree"}, "mean_of_all_copies_eV": {"rev-vdW-DF2": 2.22, "r²SCAN+rVV10": 2.47, "optB88-vdW": 2.1, "RPBE": 2.81}, "in_rev-vdW-DF2": {"copies_by_their_bonds": {"C to 2 Ta; N to 1 Ta": 4, "C to 1 N": 4, "C to 3 Ta; N to 3 Ta": 2}, "bonds_to_the_slab_Å": {"C–N": "1.34 to 1.35", "C–Ta": "2.04 to 2.54", "N–Ta": "2.03 to 2.62"}, "to_the_nearest_other_copy_Å": "2.69 to 2.83", "mean_bader_charge_e": -0.46, "work_function_eV": 7.75, "largest_move_of_a_slab_atom_Å": 0.47, "the_last_copy_is_bonded": "C to 1 N", "the_last_copy's_wavenumbers_cm-1": "87 104 459 461 630 2172", "structure_Å": "C 4.39 8.75 0.62; N 3.82 9.48 1.37; C 2.65 6.39 1.16; N 1.81 7.17 1.49; C 7.72 4.31 1.06; N 8.29 3.44 1.64; C 5.67 6.53 1.44; N 5.93 6.88 2.52; C 0.50 9.55 1.26; N 0.72 10.23 2.19; C 8.68 -0.41 0.48; N 8.85 0.85 0.62; C 9.79 6.16 0.64; N 9.21 6.87 1.40; C 3.31 2.22 0.47; N 3.53 3.47 0.63; C 5.77 11.80 1.43; N 5.90 12.10 2.55; C 0.39 3.79 1.43; N 0.81 3.97 2.50"}}, {"copies": 12, "per_nm²": 10.7, "each_further_copy_eV": {"rev-vdW-DF2": 2.94, "r²SCAN+rVV10": 3.26, "optB88-vdW": 2.88, "RPBE": 3.84, "range": "0.96 eV, 30% of their mean size (0.38 eV without RPBE)", "signs": "agree"}, "mean_of_all_copies_eV": {"rev-vdW-DF2": 2.34, "r²SCAN+rVV10": 2.6, "optB88-vdW": 2.23, "RPBE": 2.99}, "in_rev-vdW-DF2": {"copies_by_their_bonds": {"C to 3 Ta; N to 2 Ta": 4, "C to 1 N": 4, "C to 2 Ta; N to 1 Ta": 4}, "bonds_to_the_slab_Å": {"C–N": "1.35", "C–Ta": "2.11 to 2.65", "N–Ta": "2.16 to 2.24"}, "to_the_nearest_other_copy_Å": "2.28 to 2.72", "mean_bader_charge_e": -0.46, "work_function_eV": 7.7, "largest_move_of_a_slab_atom_Å": 0.26, "the_last_copy_is_bonded": "C to 2 Ta; N to 1 Ta", "the_last_copy's_wavenumbers_cm-1": "199 249 313 328 354 1991", "structure_Å": "C 8.66 0.49 0.42; N 9.80 0.97 0.64; C 0.13 9.06 1.51; N 0.27 9.24 2.66; C 5.50 6.45 1.51; N 5.64 6.63 2.66; C 8.66 5.70 0.42; N 9.80 6.18 0.64; C 5.50 1.24 1.51; N 5.63 1.42 2.66; C 3.29 8.30 0.42; N 4.43 8.79 0.64; C 7.38 4.01 1.26; N 8.08 3.12 1.60; C 0.13 3.85 1.51; N 0.26 4.03 2.66; C 2.01 6.62 1.26; N 2.71 5.73 1.60; C 2.01 1.41 1.26; N 2.71 0.52 1.60; C 3.29 3.09 0.42; N 4.43 3.58 0.64; C 7.38 9.22 1.26; N 8.08 8.33 1.60"}}, {"copies": 13, "per_nm²": 11.6, "each_further_copy_eV": {"rev-vdW-DF2": 6.57, "r²SCAN+rVV10": 7.01, "optB88-vdW": 6.24, "RPBE": 6.85, "range": "0.77 eV, 12% of their mean size (0.77 eV without RPBE)", "signs": "agree"}, "mean_of_all_copies_eV": {"rev-vdW-DF2": 2.66, "r²SCAN+rVV10": 2.94, "optB88-vdW": 2.53, "RPBE": 3.28}, "in_rev-vdW-DF2": {"copies_by_their_bonds": {"C to 2 Ta; N to 1 Ta": 5, "C to 1 N": 4, "C to 1 Ta": 2, "C to 3 Ta; N to 2 Ta": 2}, "bonds_to_the_slab_Å": {"C–N": "1.35 to 1.36", "C–Ta": "2.09 to 2.72", "N–Ta": "2.11 to 2.51"}, "to_the_nearest_other_copy_Å": "2.17 to 2.81", "mean_bader_charge_e": -0.39, "work_function_eV": 8.67, "largest_move_of_a_slab_atom_Å": 0.52, "the_last_copy_is_bonded": "C to 1 N", "the_last_copy's_wavenumbers_cm-1": "140 184 465 493 608 2187", "structure_Å": "C 2.98 5.77 1.58; N 2.71 6.10 2.67; C 0.23 3.91 1.47; N 0.39 4.10 2.62; C 5.82 6.49 1.35; N 6.27 6.73 2.41; C 4.60 9.61 1.72; N 4.99 9.21 2.75; C 7.64 4.34 1.00; N 8.15 3.47 1.62; C 3.52 8.00 0.36; N 2.52 8.63 0.75; C 9.79 6.10 0.64; N 9.25 6.73 1.49; C 0.11 9.00 1.48; N 0.21 9.11 2.64; C 10.00 0.92 0.62; N 9.71 1.44 1.64; C 8.08 9.26 1.03; N 7.37 10.15 1.39; C 3.30 3.13 0.37; N 4.44 3.61 0.57; C 1.98 1.64 1.25; N 2.61 0.84 1.85; C 5.58 1.57 1.45; N 5.75 2.03 2.51"}}, {"copies": 14, "per_nm²": 12.5, "mean_of_all_copies_eV": {"rev-vdW-DF2": 2.81, "r²SCAN+rVV10": 3.09, "optB88-vdW": 2.67, "RPBE": 3.45}, "in_rev-vdW-DF2": {"copies_by_their_bonds": {"C to 2 Ta; N to 1 Ta": 4, "C to 1 N": 3, "C to 1 Ta": 2, "C to 2 Ta; N to 2 Ta": 1, "C to 3 Ta; N to 2 Ta": 1, "C to 3 Ta; N to 1 Ta": 1, "C to 1 Ta; N to 2 Ta": 1, "C to 1 N and 1 Ta": 1}, "bonds_to_the_slab_Å": {"C–N": "1.35", "C–Ta": "2.05 to 2.73", "N–Ta": "2.10 to 2.73"}, "to_the_nearest_other_copy_Å": "2.19 to 2.66", "mean_bader_charge_e": -0.4, "work_function_eV": 8.64, "largest_move_of_a_slab_atom_Å": 1.4, "the_last_copy_is_bonded": "C to 1 N and 1 Ta", "the_last_copy's_wavenumbers_cm-1": "174 188 442 480 621 2135", "structure_Å": "C 9.80 6.12 0.64; N 9.32 6.84 1.46; C 10.03 0.97 0.56; N 9.56 1.48 1.52; C 2.93 7.86 0.97; N 2.46 8.98 0.78; C 3.74 3.43 0.32; N 2.69 3.84 0.79; C 5.02 -1.51 0.59; N 5.05 -1.00 1.65; C 4.10 5.41 2.52; N 4.59 5.06 3.52; C 7.52 10.26 1.45; N 8.11 9.33 0.99; C 7.52 4.36 1.00; N 7.99 3.47 1.62; C 10.83 9.15 1.45; N 10.88 9.39 2.60; C 10.75 3.88 1.53; N 10.75 4.02 2.69; C 1.80 6.36 2.09; N 1.08 6.69 2.96; C 2.59 1.11 1.25; N 1.68 1.71 1.70; C 5.40 1.64 1.38; N 5.43 2.09 2.46; C 6.09 6.68 1.27; N 6.73 7.06 2.18"}}], "denser_layers": "The search stopped once further copies bound over 3.5 eV more weakly than a lone one on PET-MAD. Beyond 12 in the cell further copies bind over 3.5 eV more weakly than a lone one in rev-vdW-DF2, so those rows are forced packings. A real layer may saturate well before that, or take up more by rebuilding the face further.", "unevenness": "In rev-vdW-DF2 these counts lie above patches of a thinner and a denser layer: 10 (0.34 eV a cell), 13 (0.94 eV a cell). Either the copies gather into islands, or the denser layer rebuilds the face, or the cell or the search missed a lower arrangement.", "lower_structures": ["In rev-vdW-DF2, with 13 in the cell, a start in which two copies came within bonding distance ended 1.50 eV a cell lower, so that layer is at best metastable."], "whether_the_methods_agree_on_further_copies": {"margin_eV": 0.05, "on_each_member's_sign": {"agree": 9, "disagree": 0}, "on_each_pair's_order": {"agree": 32, "disagree": 3, "too_close_to_tell": 1}}, "doubts": ["Some of these results are doubtful; see the notes after them."], "notes_on_the_results": {"doubts": ["With 10, 13, 14 in the cell, the vibrating copy is bonded to a light atom of the slab, which is held still. By the reduced mass that can put the bond's stretch a quarter or more too low.", "With 14 in the cell, atoms of the slab move by up to 1.4 Å, which the listed structures don't show. So those energies include a lifting of atoms or a rebuilding of the face, which wasn't searched for itself. They can lie several eV a cell above the lowest, so no further copy's energy is listed between such a row and the next."]}, "run_times": ["a search for a fragment's layers with the learned potential PET-MAD (124 atoms): 3,943 s on 16 vCPUs (AMD EPYC).", "anneals by molecular dynamics, and relaxations with a learned potential, and not DFT, 10 runs (98 to 124 atoms): 98 to 155 s each on one shared H100.", "relaxations with a learned potential, and not DFT, 10 runs (98 to 124 atoms): 1 to 3 s each on one shared H100.", "rev-vdW-DF2 relaxation of a slab in our DFT code, 43 runs (96 to 124 atoms): 72 to 415 s each on 16 vCPUs (AMD EPYC, Intel Xeon).", "rev-vdW-DF2 single point on a slab in our DFT code, with a search for lower electronic states, 12 runs (96 to 124 atoms): 51 to 1,804 s each on 16 vCPUs (AMD EPYC, Intel Xeon).", "r²SCAN+rVV10 single point on a slab in our DFT code, with a search for lower electronic states, 11 runs (96 to 124 atoms): 263 to 1,126 s each on 16 vCPUs (AMD EPYC, Intel Xeon).", "optB88-vdW single point on a slab in our DFT code, with a search for lower electronic states, 11 runs (96 to 124 atoms): 78 to 381 s each on 16 vCPUs (AMD EPYC, Intel Xeon).", "RPBE single point on a slab in our DFT code, with a search for lower electronic states, 11 runs (96 to 124 atoms): 66 to 238 s each on 16 vCPUs (AMD EPYC, Intel Xeon).", "rev-vdW-DF2 force constants of an adsorbate by finite differences in our DFT code, 10 runs (98 to 124 atoms): 266 to 555 s each on 16 vCPUs (AMD EPYC, Intel Xeon)."]}